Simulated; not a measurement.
{"step": "Al(CH3CH(CH3)O)(N(CH3)2)2* → Al(N(CH3)2)2* + CH3CH(CH3)O*", "face": "Al₃Ti(110)", "about": "Part of a network of reactions for the thermal atomic layer deposition of Al3Ti on itself. The slab was cut from the crystal at rev-vdW-DF2's lattice (a = 3.833, c = 8.610 Å), and is 8.1 Å thick, with its lowest 57% of atoms held and Al outermost. In rev-vdW-DF2 it had the lowest surface energy of 23 endings of 9 low-index faces that aren't polar, each in its smallest cell, at chemical potentials midway between those of the film's equilibria with its two neighbouring solids. In rev-vdW-DF2's tests of this slab with Cl, CO and an adatom, a finer k-mesh than the energies' moved an energy of adsorption by up to 0.03 eV (1.9%), a wider cell (where the site was the same) by 0.007 eV (0.5%), and more held layers by 0.07 eV (4.5%), where the percentages are of those energies' mean size.", "method": "Plane-wave PAW DFT in our DFT code. rev-vdW-DF2 made the structures and vibrations, from starts that learned potentials proposed, and r²SCAN+rVV10, optB88-vdW and RPBE are single points on those structures. optB88-vdW is close kin to rev-vdW-DF2, so their agreement shows little, and RPBE has no dispersion, so it binds large fragments too weakly. A star marks what is adsorbed. Each fragment is alone in its cell on a clean face, where a film that grows is crowded and rough. Energies are electronic, with no zero-point energy unless they say so. The slab is Al88Ti24, with its lowest 64 atoms held, in a cell of 1.87 nm² by 27.5 Å, with a dipole correction. Its k-mesh is 2×2 shifted for structures and 2×2 shifted for energies, which are extrapolated from a Gaussian smearing of 0.2 eV. Each energy had a search for lower electronic states. rev-vdW-DF2's also tested for a magnet, and the other methods have spin only where it found one. Wavenumbers are with the slab held still, so by the reduced mass the stretch of a bond to one of its atoms is too low, by up to about half where that atom is much the lighter. Reactants and products are each at their lowest found, and apart, from runs that aren't among those timed here. Free molecules and solids were relaxed in rev-vdW-DF2 too, in cells and meshes of their own, and each method has one cutoff for them and the slab. Atoms count as bonded within 1.22 times the sum of their covalent radii plus 0.1 Å, and hollows of different stacking aren't told apart.", "search": "The learned potential PET-MAD began 18 scans and 40 guesses with the bonds half made, and refined the lowest, which it also tried at 24 other places. Another learned potential climbed from 32 copies of the lowest tops. DFT tried 3 of the lowest paths, and a lower one may exist. Moves between sites and conformers are taken to be faster than the step. One calculator jumped between all these structures, which is the likely cause of any warning on its trajectory's energy.", "known_errors": ["Against 15 barriers of small molecules on Ru, Rh, Ir and NiAl, derived from measurements (three are those of functionals that match molecular beams, one of them RPBE), the mean absolute error was 0.41 eV (46% of the mean size) in rev-vdW-DF2, 0.50 (55%) in r²SCAN+rVV10, 0.35 (39%) in optB88-vdW and 0.16 (18%) in RPBE. On average rev-vdW-DF2 put the 7 from the gas 0.56 eV (77%) too low, the 5 splittings on the surface 0.29 eV (31%) too low and the 3 recombinations 0.28 eV (22%) too high. In rev-vdW-DF2, 29 differences between them of over 0.2 eV (0.87 on average) were 58% off, and 86% had the right sign. So rev-vdW-DF2 missed our pass mark (0.2 eV and 25%, with differences under 50% off and 85% right in sign). RPBE met it. Trends between faces are barely tested. No measured case had a halogen, a precursor or a large ligand, or was on Mo or a silicide.", "In all 26 whole reactions that were checked against tabulated enthalpies (of metal halides, carbonyls and RuO₄), all four methods put the way from the gaseous precursor to the film too far uphill, by a mean 1.6 to 1.9 eV a molecule (47% to 57% of the mean size). Their spread doesn't show this error, and how it's shared among the steps is unknown.", "A random 162 steps were searched again on PET-MAD alone, about three times as hard and from another seed. In rev-vdW-DF2 its top was over 0.1 eV lower (about 14% of a typical barrier) in 24, and that much higher in 11. Only 10 of the lower ones were converged saddles that lead to the products, and those were at most 0.5 eV lower.", "As a test of the program alone, VASP made r²SCAN+rVV10 single points on the same structures for 1099 steps of smaller fragments without spin. Its barriers differed from our DFT code's by a mean 0.004 eV (0.6% of their mean size), and by at most 0.03."], "outcome": "The top is a saddle that was converged on DFT's forces, with a negative curvature along its mode. DFT relaxations from its two sides gave the structures before and after it. Those could stop at 0.05 eV/Å, so either may be a shelf and no true minimum.", "top_above_the_reactants_eV": {"rev-vdW-DF2": 0.68, "r²SCAN+rVV10": 0.79, "optB88-vdW": 0.69, "RPBE": 0.59, "range": "0.20 eV, 29% of their mean size (0.11 eV without RPBE)"}, "top_above_the_free_molecule_eV": {"rev-vdW-DF2": -2.34, "r²SCAN+rVV10": -2.44, "optB88-vdW": -2.38, "RPBE": -0.5, "range": "1.94 eV, 101% of their mean size (0.10 eV without RPBE)", "signs": "agree"}, "reaction_energy_eV": {"rev-vdW-DF2": 0.01, "r²SCAN+rVV10": 0.05, "optB88-vdW": 0.06, "RPBE": -0.31, "range": "0.37 eV, 344% of their mean size (0.05 eV without RPBE)", "signs": "differ, but only by RPBE's"}, "rates": {"about": "By transition-state theory, at kT/h over the highest in free energy of the top and the two sides, with no tunnelling, diffusion or count of equivalent paths. Where two fragments meet, a constant is per site, and is to be multiplied by both coverages. The adsorbate's atoms vibrate harmonically on a rigid slab, with imaginary modes and those under 50 cm⁻¹ raised to that, which understates the entropy of what is loosely bound.", "°C": [200, 300, 400], "forward": {"rev-vdW-DF2_zero_point_change_to_the_top_eV": -0.04, "rev-vdW-DF2_prefactor_over_the_top_at_300_°C_per_s": "1.5e+13", "log10_rate_constant_per_s": {"rev-vdW-DF2": [6.3, 7.6, 8.4], "r²SCAN+rVV10": [5.2, 6.6, 7.6], "optB88-vdW": [6.2, 7.4, 8.3], "RPBE": [7.3, 8.3, 9.1], "range": [2.1, 1.7, 1.5], "range_without_RPBE": [1.1, 1.0, 0.8]}}, "backward": {"rev-vdW-DF2_zero_point_change_to_the_top_eV": 0.0, "rev-vdW-DF2_prefactor_over_the_top_at_300_°C_per_s": "9.5e+11", "log10_rate_constant_per_s": {"rev-vdW-DF2": [4.9, 6.1, 7.0], "r²SCAN+rVV10": [4.1, 5.5, 6.4], "optB88-vdW": [5.2, 6.4, 7.2], "RPBE": [2.4, 4.0, 5.2], "range": [2.8, 2.4, 2.0], "range_without_RPBE": [1.1, 0.9, 0.8]}}, "from_the_gas": {"about": "Of an ideal gas that is trapped at every collision, and then either leaves or takes this step, on 15 sites a nm².", "collisions_per_site_and_s_at_10_Pa": [6100.0, 5600.0, 5100.0], "log10_chance_per_collision": {"rev-vdW-DF2": [0.0, 0.0, 0.0], "r²SCAN+rVV10": [0.0, 0.0, 0.0], "optB88-vdW": [0.0, 0.0, 0.0], "RPBE": [-3.5, -4.3, -4.8], "range": [3.5, 4.3, 4.8], "range_without_RPBE": [0.0, 0.0, 0.0]}}}, "in_rev-vdW-DF2": {"apart": {"Al(CH3CH(CH3)O)(N(CH3)2)2*": "Al to 3 Al and 1 Ti; O to 1 Al; N to 1 Al (×2)", "Al(N(CH3)2)2*": "Al to 4 Al and 1 Ti; N to 1 Al (×2)", "CH3CH(CH3)O*": "O to 2 Al"}, "along_the_path": {"before": {"eV_against_the_top_on_the_structures_mesh": -0.63, "parting_Al1–O12_Å": 1.88, "bonded": "Al to 3 Al and 1 Ti; O to 1 Al; N to 1 Al (×2)"}, "top": {"eV_against_the_top_on_the_structures_mesh": 0.0, "parting_Al1–O12_Å": 2.85, "bonded": "Al to 4 Al and 1 Ti; O to 1 Al; N to 1 Al (×2)"}, "after": {"eV_against_the_top_on_the_structures_mesh": -0.44, "parting_Al1–O12_Å": 3.78, "bonded": "Al to 4 Al and 1 Ti; O to 2 Al; N to 1 Al (×2)"}}, "at_the_top": {"bonds_to_the_slab_Å": {"Al1–Ti(s)": [2.59], "Al1–Al(s)": [2.76, 2.76, 2.8, 2.95], "O12–Al(s)": [1.84], "N17–Al(s)": [2.13], "N26–Al(s)": [2.12]}, "own_bonds_Å": {"C2–C6": 1.53, "C6–C8": 1.52, "C6–O12": 1.44, "Al1–N17": 1.96, "C13–N17": 1.48, "N17–C18": 1.48, "Al1–N26": 1.96, "C22–N26": 1.48, "N26–C27": 1.48}, "bader_charge_e": "not given, as its basins were doubtful", "work_function_eV": {"clean": 4.31, "with_it": 3.5}, "d_band_centre_of_the_bonded_atoms_when_clean_eV": 1.23, "largest_move_of_a_slab_atom_Å": 0.22, "wavenumbers_cm-1": "159i 63 84 92 95 107 110 123 137 153 158 179 187 192 224 228 243 253 260 267 272 285 292 341 359 392 398 418 449 490 497 532 814 885 888 900 907 923 1019 1023 1072 1075 1091 1097 1097 1115 1132 1135 1145 1202 1207 1309 1311 1347 1364 1381 1384 1407 1410 1412 1415 1419 1422 1429 1434 1436 1437 1442 1444 1452 1455 2874 2878 2883 2888 2892 2919 2928 2932 2939 2941 2949 2953 2973 2988 2996 3001 3025 3031 3054", "structure_Å": "Al1 0.00 0.00 1.25; C2 4.33 -0.78 3.39; H3 5.19 -0.89 2.71; H4 3.77 -1.73 3.40; H5 4.72 -0.61 4.41; C6 3.45 0.39 2.96; H7 2.64 0.50 3.71; C8 4.27 1.68 2.92; H9 5.13 1.56 2.24; H10 4.66 1.91 3.92; H11 3.69 2.54 2.56; O12 2.82 0.09 1.70; C13 -1.66 1.91 2.65; H14 -1.77 1.42 3.64; H15 -2.40 1.49 1.96; H16 -1.89 2.99 2.78; N17 -0.29 1.73 2.13; C18 0.65 2.34 3.09; H19 0.61 1.83 4.07; H20 0.39 3.40 3.25; H21 1.67 2.29 2.70; C22 -1.34 -1.95 2.97; H23 -1.22 -1.48 3.96; H24 -2.23 -1.51 2.48; H25 -1.53 -3.03 3.11; N26 -0.13 -1.74 2.13; C27 1.03 -2.30 2.85; H28 0.88 -3.37 3.05; H29 1.19 -1.78 3.81; H30 1.94 -2.17 2.23; Ti(s) -0.10 0.05 -1.33; Al(s) -2.51 -0.75 -0.11; Al(s) 2.39 0.88 0.09; Al(s) 0.07 2.54 0.18; Al(s) -0.35 -2.51 0.18"}}, "notes": ["Whatever has over nine atoms other than H is in a wider cell than the rest. Each energy is taken against its own cell's clean slab.", "No barrier was sought between the gas and its adsorbed state."], "run_times": ["a search for a fragment's poses with the learned potential PET-MAD (142 atoms): 944 s on 16 vCPUs (AMD EPYC).", "a search for a step's saddles with the learned potential PET-MAD (142 atoms): 1,760 s on 16 vCPUs (AMD EPYC).", "rev-vdW-DF2 search for a saddle and its ends in our DFT code, with the learned potential PET-MAD choosing the steps (142 atoms): 1,092 s on 16 vCPUs (AMD EPYC).", "rev-vdW-DF2 relaxation of a slab in our DFT code (112 atoms): 39 s on 16 vCPUs (AMD EPYC).", "rev-vdW-DF2 single point on a slab in our DFT code, with a search for lower electronic states, 3 runs (112 to 142 atoms): 21 to 223 s each on 16 vCPUs (AMD EPYC).", "r²SCAN+rVV10 single point on a slab in our DFT code, with a search for lower electronic states, 2 runs (112 to 142 atoms): 121 to 420 s each on 16 vCPUs (AMD EPYC, Intel Xeon).", "optB88-vdW single point on a slab in our DFT code, with a search for lower electronic states, 2 runs (112 to 142 atoms): 41 to 73 s each on 16 vCPUs (AMD EPYC, Intel Xeon).", "RPBE single point on a slab in our DFT code, with a search for lower electronic states, 2 runs (112 to 142 atoms): 27 to 59 s each on 16 vCPUs (AMD EPYC).", "searches for saddles and their ends with a learned potential, and not DFT (142 atoms): 32 s on one shared H100.", "rev-vdW-DF2 force constants of an adsorbate by finite differences in our DFT code, 5 runs (142 atoms): 754 to 3,656 s each on 16 vCPUs (AMD EPYC, Intel Xeon)."]}